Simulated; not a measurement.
{"formula": "Ta4AlC3", "space_group": "P6_3/mmc", "property": "the elastic constants, and the bulk, shear and Young's moduli", "method": {"name": "small strains, starting from the crystal as relaxed in r²SCAN", "program": "our DFT code", "run_in": "r²SCAN", "as_run": ["Our DFT code strained the relaxed crystal, in r²SCAN."], "in_general": "The cell is strained slightly along each independent direction, its atoms are relaxed, and the elastic constants are read from the stresses, in the ground state's own method and magnetic order. The moduli are Hill's means for a dense polycrystal at 0 K. They say how a perfect crystal gives at first, and nothing of when it yields or breaks. Our DFT code, VASP or ABINIT gives the forces and stresses, and our own scripts fit the constants to them. Outside our DFT code they also relax the atoms, and they correct VASP's stress for its cutoff.", "caveats": ["Two forms have this group. This is β, with some Ta in trigonal prisms of C, and α is calculated apart."]}, "notes": ["Our DFT code strained the relaxed crystal, in r²SCAN."], "structure": {"cell": {"a": 3.089, "c": 24.614}, "sites": [["Ta", "4f", "1/3", "2/3", 0.0547], ["Ta", "4f", "1/3", "2/3", 0.6593], ["Al", "2c", "1/3", "2/3", 0.25], ["C", "2a", 0, 0, 0], ["C", "4e", 0, 0, 0.1104]], "relaxed_in": "r²SCAN", "starting_structure": "a calculated one from the Materials Project"}, "values": {"bulk_modulus_in_GPa": 251, "shear_modulus_in_GPa": 158, "Young's_modulus_in_GPa": 392}, "notes_on_the_results": {"notes": ["Elastic constants in GPa (atoms relaxed under strains of about 2%, x along a and y in the plane of a and b): C₁₁ = 486, C₁₂ = 136, C₁₃ = 143, C₃₃ = 444, C₄₄ = 144.", "A polycrystal, by Hill's mean: bulk modulus 251 GPa, shear modulus 158 GPa, Young's modulus 392 GPa, Poisson's ratio 0.24."]}, "run_times": {"this_calculation": ["Our DFT code, r²SCAN relaxation in a fixed cell for the elastic constants, 4 runs (16 atoms, 1,452 k-points): from 26 s to 5.5 min (both of those: 5 steps) on 16 vCPUs, summing to 8.5 min."]}}